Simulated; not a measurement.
{"guest": "S", "face": "Pt(111)", "about": "S on the face and between the atoms under it. That bears on whether it gathers at the face of a growing film of Pt, or is buried in it.", "coverage": "1 S atom in the cell, or 2.1 on each nm²", "method": "Plane-wave PAW DFT in VASP 6.6.1, with its usual datasets at 450 eV. rev-vdW-DF2 made the structures, from the proposals of the learned potential PET-MAD. RPBE, BEEF-vdW and r²SCAN+rVV10 are single points on those, with all lengths scaled to each one's own lattice. The face is an ideal one, in a small cell with no other defect, and energies are electronic unless they say otherwise. The slab is Pt42, 11.4 Å thick with its lowest 14 atoms held, in a cell of 0.47 nm² by 24.9 Å. Its k-mesh is 3×3 for structures and 5×5 for energies, which are extrapolated from a Gaussian smearing of 0.2 eV, and have a dipole correction. The slab's runs have no spin, and each state was tested for a magnet from one start in rev-vdW-DF2. Against rev-vdW-DF2's, lengths are +1.0% in RPBE, +1.1% in BEEF-vdW, -0.4% in r²SCAN+rVV10. A depth is measured from the surface that a ball of radius 4 Å traces as it rolls over the film's nuclei. An atom is on the face where that is negative, shallow down to 2.15 Å, and deep from there to 4.3 Å.", "search": "PET-MAD relaxed 63 starts of the atom, on the face and under it, and found 8 minima that leave the other atoms on their sites. DFT relaxed the lowest few of each zone. A zone's state is the lowest that ended there. Any structure in which whole planes of the film had slid was set aside, even if lower, since these values are for the unfaulted film. PET-MAD then tried 14 bands between near minima, and 48 pushes of the atom. A top is the highest saddle that DFT converged on the lowest route that was found between two states, and was followed down on both sides. A route may begin at any site on the face whose depth is less than −0.8 Å, since moves along the face are taken to be easier. A lower state or route may exist, and a hop this near the face needn't have the bulk's barrier. Last, as a test, each buried state with a film atom over 0.6 Å off its clean site was shaken at random, by about 0.08 Å an atom, and relaxed again. One such shake can miss an unstable state.", "known_errors": ["Our check against measurements, mostly quoted ones, had only lone atoms in pure metals, with no halogen and only two on a lattice site. It added the interstitials' zero-point energies. For the deepest H's energy against the enthalpy of solution in the bulk, in 14 cases (H), rev-vdW-DF2 was off by a mean 0.11 eV (24% of their mean size), and by 21% in the changes between them, which met our mark. The first figure is 42% in RPBE, 52% in BEEF-vdW and 23% in r²SCAN+rVV10. For the face's state against the deepest, beside the enthalpy of segregation, in 15 cases (C, S, Si and H), rev-vdW-DF2 was off by a mean 0.29 eV (23% of their mean size), and by 56% in the changes between them, which missed our mark. The first figure is 25% in RPBE, 25% in BEEF-vdW and 30% in r²SCAN+rVV10. Those on a lattice site were off by 0.70 eV (50%) and 0.75 eV (79%), against measurements that we had marked beforehand as weak.", "For the barriers against measured ones, most of which are of diffusion in the bulk and were set beside the inner hop's, in 15 cases (C, H, N and O), rev-vdW-DF2 was off by a mean 0.24 eV (18% of their mean size), and by 34% in the changes between them, which missed our mark. The first figure is 17% in RPBE, 19% in BEEF-vdW and 19% in r²SCAN+rVV10.", "In random samples, the differences between a case's states and tops moved by a mean 0.01 eV (1% of their mean size) and at most 0.10 eV, in 174 cases, with two more k-points each way in rev-vdW-DF2. Lone atoms' formation energies then moved by a mean 0.01 eV (1% of their mean size) and at most 0.14 eV, in 171 cases. The Bader charges' grid wasn't tested.", "Our DFT code, a second code with its own datasets, differed on the energies between states and tops by a mean 0.02 eV (1% of their mean size) and at most 0.14 eV, in 122 cases, and in r²SCAN+rVV10 by a mean 0.02 eV (1% of their mean size) and at most 0.15 eV, in 122 cases. It didn't repeat the formation energies.", "On lattice sites, a larger slab moved those differences in rev-vdW-DF2 by a mean 0.11 eV (13% of their mean size) and at most 0.53 eV, in 18 cases, and the formation energies by a mean 0.09 eV (5% of their mean size) and at most 0.59 eV, in 20 cases.", "Between the atoms, a larger slab moved those differences in rev-vdW-DF2 by a mean 0.08 eV (4% of their mean size) and at most 0.37 eV, in 9 cases, and the formation energies by a mean 0.05 eV (4% of their mean size) and at most 0.20 eV, in 9 cases.", "With three times the starts, on the same potential, 1 of 119 states and 1 of 15 tops were new or over 0.05 eV lower."], "states": {"on the face": {"formation_energy_eV": {"from": "H2S less H2, in the gas", "rev-vdW-DF2": -2.08, "RPBE": -1.55, "BEEF-vdW": -1.8, "r²SCAN+rVV10": -2.16, "range": "0.61 eV, 32% of their mean size", "signs": "agree"}, "in_rev-vdW-DF2": {"depth_Å": -1.85, "height_over_the_clean_face's_outermost_atoms_Å": 1.57, "nearest_neighbours_Å": {"Pt": [2.27, 2.27, 2.27]}, "bader_charge_e": -0.02, "largest_move_of_a_film_atom_Å": 0.12, "strain_energy_of_the_film_without_its_guests_on_the_structures_mesh_eV": 0.2, "wavenumbers_cm-1": "264 266 341", "it_and_its_neighbours_Å": "S 0.00 0.00 1.57; Pt 1.12 1.29 0.07; Pt -1.67 0.32 0.07; Pt 0.56 -1.61 0.07"}}, "shallow": {"formation_energy_eV": {"from": "H2S less H2, in the gas", "rev-vdW-DF2": 0.74, "RPBE": 1.11, "BEEF-vdW": 0.75, "r²SCAN+rVV10": 0.67, "range": "0.44 eV, 54% of their mean size", "signs": "agree"}, "energy_over_that_on_the_face_eV": {"rev-vdW-DF2": 2.83, "RPBE": 2.66, "BEEF-vdW": 2.54, "r²SCAN+rVV10": 2.83, "range": "0.29 eV, 11% of their mean size", "signs": "agree"}, "in_rev-vdW-DF2": {"depth_Å": 0.79, "height_over_the_clean_face's_outermost_atoms_Å": -0.62, "nearest_neighbours_Å": {"Pt": [2.2, 2.2, 2.2, 2.33, 2.33, 2.33]}, "bader_charge_e": 0.11, "largest_move_of_a_film_atom_Å": 0.63, "strain_energy_of_the_film_without_its_guests_on_the_structures_mesh_eV": 2.18, "wavenumbers_cm-1": "341 344 362", "it_and_its_neighbours_Å": "S 0.00 0.00 -0.62; Pt 0.62 -1.74 0.58; Pt -1.82 0.34 0.58; Pt 1.20 1.41 0.57; Pt 1.62 -0.31 -2.27; Pt -1.08 -1.25 -2.27; Pt -0.54 1.56 -2.27"}}, "deep": {"formation_energy_eV": {"from": "H2S less H2, in the gas", "rev-vdW-DF2": 2.32, "RPBE": 2.55, "BEEF-vdW": 2.14, "r²SCAN+rVV10": 2.33, "range": "0.41 eV, 18% of their mean size", "signs": "agree"}, "energy_over_that_on_the_face_eV": {"rev-vdW-DF2": 4.4, "RPBE": 4.1, "BEEF-vdW": 3.93, "r²SCAN+rVV10": 4.49, "range": "0.56 eV, 13% of their mean size", "signs": "agree"}, "in_rev-vdW-DF2": {"depth_Å": 3.39, "height_over_the_clean_face's_outermost_atoms_Å": -3.19, "nearest_neighbours_Å": {"Pt": [2.23, 2.23, 2.23, 2.25, 2.25, 2.25]}, "bader_charge_e": 0.1, "largest_move_of_a_film_atom_Å": 0.49, "strain_energy_of_the_film_without_its_guests_on_the_structures_mesh_eV": 2.21, "wavenumbers_cm-1": "344 344 404", "it_and_its_neighbours_Å": "S 0.00 0.00 -3.19; Pt -1.73 0.33 -1.83; Pt 0.60 -1.67 -1.85; Pt 1.17 1.34 -1.85; Pt -0.58 1.64 -4.63; Pt -1.13 -1.32 -4.63; Pt 1.70 -0.33 -4.63"}}}, "barriers": {"from the face to the shallow state": "Unknown, which doesn't show that it's high. On DFT's path whole planes of the film slid sideways.", "from the shallow state to the deep state": "Unknown, which doesn't show that it's high. The search hadn't ended after 170 DFT calculations."}, "doubts": ["Some of these results are doubtful; see the notes after them."], "notes_on_the_results": {"doubts": ["The deep state isn't the lowest that was found. A structure with whole planes of the film slid sideways lies 0.60 eV lower, in rev-vdW-DF2 on the structures' mesh, and such structures weren't sought for themselves."]}, "run_times": ["rev-vdW-DF2 single points on a crystal at several volumes in VASP (1 atoms): 353 s on 16 vCPUs (Intel Xeon).", "RPBE single points on a crystal at several volumes in VASP (1 atoms): 21 s on 16 vCPUs (AMD EPYC).", "BEEF-vdW single points on a crystal at several volumes in VASP (1 atoms): 467 s on 16 vCPUs (AMD EPYC).", "r²SCAN+rVV10 single points on a crystal at several volumes in VASP (1 atoms): 132 s on 16 vCPUs (AMD EPYC).", "a search with the learned potential PET-MAD, 4 runs (42 to 43 atoms): 36 to 2,109 s each on 16 vCPUs (AMD EPYC, Intel Xeon).", "rev-vdW-DF2 relaxation of a slab in VASP, with the learned potential PET-MAD choosing the steps, 9 runs (42 to 43 atoms): 324 to 1,321 s each on 16 vCPUs (AMD EPYC, Intel Xeon).", "rev-vdW-DF2 single point on a slab in VASP, with Bader's charges by critic2, 4 runs (42 to 43 atoms): 365 to 457 s each on 16 vCPUs (AMD EPYC, Intel Xeon).", "RPBE, BEEF-vdW and r²SCAN+rVV10 single points on a slab in VASP, 4 runs (42 to 43 atoms): 2,110 to 3,261 s each on 16 vCPUs (AMD EPYC, Intel Xeon).", "rev-vdW-DF2 test for spin in VASP (42 atoms): 726 s on 16 vCPUs (Intel Xeon).", "rev-vdW-DF2 test for spin, force constants of a guest, and single point without it in VASP, 3 runs (43 atoms): 1,782 to 2,565 s each on 16 vCPUs (AMD EPYC, Intel Xeon).", "rev-vdW-DF2 search for a saddle in VASP, with the learned potential PET-MAD choosing the steps, 2 runs (43 atoms): 770 to 802 s each on 16 vCPUs (AMD EPYC, Intel Xeon).", "rev-vdW-DF2 relaxations from a saddle's two sides in VASP, with the learned potential PET-MAD choosing the steps (43 atoms): 1,391 s on 16 vCPUs (Intel Xeon).", "rev-vdW-DF2 band between two minima in VASP, with the learned potential PET-MAD choosing the steps, 2 runs (43 atoms): 6,548 to 16,289 s each on 32 vCPUs (AMD EPYC, Intel Xeon).", "rev-vdW-DF2 relaxation of a molecule, and its single points in four functionals, in VASP, 2 runs (2 to 3 atoms): 132 to 206 s each on 16 vCPUs (AMD EPYC)."]}